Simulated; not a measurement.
{"formula": "BaZnIn", "space_group": "P-6m2", "property": "Bader charges", "method": {"name": "r²SCAN, with Bader's analysis of the density", "program": "our DFT code", "known_error": "In our tests on over 100 crystals, our DFT code's and VASP's mean charges of an element differed by 0.01 e in the median, and by about 0.3 e at most, in perchlorates, where our DFT code's match a calculation with all the electrons."}, "notes": ["A Bader charge is not an oxidation state: in a salt it's usually smaller, and in an alloy it also counts how the atoms share the space.", "Our own script averages the atoms' charges, and gives any maximum of the density on a bond between two like atoms of a non-metal or metalloid to those atoms.", "Electrons between the atoms, as in an electride, count as an atom's unless the density has a maximum there."], "values": {"mean_charges_e": {"Ba": 1.21, "Zn": -0.45, "In": -0.76}, "mean_basin_volumes_Å3": {"Ba": 29.5, "Zn": 27.7, "In": 36.6}}, "structure": {"cell": {"a": 4.96, "c": 4.401}, "sites": [["Ba", "1a", 0, 0, 0], ["Zn", "1d", "1/3", "2/3", 0.5], ["In", "1f", "2/3", "1/3", 0.5]], "relaxed_in": "r²SCAN", "starting_structure": "a calculated one from the Alexandria database"}, "ground_state": {"method": "r²SCAN", "program": "our DFT code", "energy_above_hull_meV_per_atom": 65, "magnetic_order": "none"}, "notes_on_the_results": {"notes": ["The remaining notes are on the crystal's structure and ground state.", "Another structure of this formula, one from Alexandria in space group C2/m, lies 10 meV per atom below the crystal."]}, "run_times": {"this_property": ["Our DFT code, r²SCAN single point with Bader charges (3 atoms, 2,940 k-points): 40 s on 4 vCPUs (Intel Xeon)."]}}